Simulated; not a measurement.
{"formula": "Ba2CePaO6", "space_group": "Fm-3m", "property": "band gap and magnetic moments under pressure", "method": {"name": "r²SCAN, from cells of slightly less and more volume with the shape and atoms relaxed, at 0 K", "program": "dft", "known_error": "In our tests of r²SCAN on nine mostly stiff crystals without moments, the gap's dE/d ln V was on average 1.0 eV from the measured one and its dE/dP 7 meV per GPa, though a soft crystal's error per GPa can be many times that, and those tests say nothing of a magnet's slopes."}, "notes": ["The slopes leave out spin–orbit coupling, which can change them.", "The remaining notes are on the crystal's structure and ground state.", "Few compounds of Pa have been made, so a missing competing phase is likelier than usual.", "r²SCAN leaves the 4f electron of trivalent Ce at the Fermi level, which can make an insulator a metal. A partly filled 4f shell has several states in r²SCAN, and a calculation can end in one that is up to 0.1 eV per atom above the lowest.", "Beside the open 4f shell of trivalent Ce, Eu or Yb, the gap in r²SCAN usually opens at the 4f levels, and was 4 to 8 times too narrow in our tests on five oxides.", "r²SCAN can choose the wrong magnetic order, or give one to a crystal that really has none."], "caution": "Some of these results are doubtful; see the notes after them.", "structure": {"cell": {"a": 8.985}, "sites": [["Ba", "8c", 0.25, 0.25, 0.25], ["Ce", "4a", 0, 0, 0], ["Pa", "4b", 0.5, 0.5, 0.5], ["O", "24e", 0.2588, 0, 0]], "relaxed_in": "r²SCAN", "starting_structure": "a calculated one from the Materials Project"}, "values": {"gap_slope_with_pressure_meV_per_GPa": -12.5, "gap_slope_with_log_volume_eV": 1.43, "least_direct_gap_slope_with_log_volume_eV": 1.37, "log_moment_slope_with_log_volume": -0.07, "hydrostatic_bulk_modulus_GPa": 114}, "ground_state": {"method": "r²SCAN", "program": "dft", "energy_above_hull_meV_per_atom": 70, "band_gap_eV": 0.14, "band_gap_with_spin_orbit_eV": 0.12, "magnetic_order": "ferromagnetic", "kind_of_order_is_decided_in_this_method": false}, "notes_on_the_results": {"notes": ["With 1% less and more volume (steps of 0.01 in ln V), and the shape and atoms relaxed, in the same magnetic order, the pressure changes by +1.16 and −1.12 GPa, which is a bulk modulus of 114 GPa.", "The r²SCAN gap changes by −13 meV when squeezed and by +16 meV when stretched, so dE/d ln V is 1.43 eV and dE/dP is −12.5 meV per GPa.", "The least direct gap changes by −12 meV when squeezed and by +15 meV when stretched, so its dE/d ln V is 1.37 eV and its dE/dP is −12.0 meV per GPa.", "The integral of the spin density's size, which is 0.11 μB per atom, changes by +0.08% when squeezed and by −0.06% when stretched, so d ln m/d ln V is −0.07. The net moment doesn't change.", "Its elastic constants didn't settle whether the structure is mechanically stable, and these results are for it with its symmetry kept.", "The remaining notes are on the crystal's structure and ground state.", "The crystal lies 70 meV per atom above another structure of this formula, one built by analogy with a form of Ba₂LaTaO₆, in space group P2_1/c.", "The magnetic order is undecided, since the lowest states are too close to rank with confidence."]}, "run_times": {"this_property": ["r²SCAN relaxation in a fixed cell, 3 runs (10 atoms, 6×6×6 k-mesh, spin-polarised, 3 steps): 27 to 68 s each on 16 vCPUs (Intel Xeon), summing to 2.3 min.", "r²SCAN single point with band energies (10 atoms, 6×6×6 k-mesh, bands at 48 k-points, spin-polarised): 27 s on 4 vCPUs (Intel Xeon).", "r²SCAN single point with band energies, 2 runs (10 atoms, 6×6×6 k-mesh, bands at 48 k-points, spin-polarised): 10 to 11 s each on 16 vCPUs (Intel Xeon).", "Together these used 45 vCPU-minutes."]}}